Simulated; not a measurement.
{"formula": "Pr3Ga3Ge2O10S3", "space_group": "P-62c", "property": "a lanthanide's 4f levels, the gap with them, and whether a valence holds", "method": {"name": "r²SCAN+U on the 4f shell, starting from the crystal as relaxed in r²SCAN", "program": "our DFT code", "settings": {"U": 5, "valence": 3}, "run_in": "r²SCAN+U, with Pr³⁺ and U = 5 eV", "in_general": "The crystal is recalculated, unmoved, with U on the 4f electrons, their spins usually parallel, without spin–orbit coupling or multiplets. Gaps are mostly too narrow: at U = 5 eV, EuO gets 0.3 eV in its measured cell, against 0.9 measured (Steeneken, arXiv:1203.6771), and less if relaxed without U. Trivalent ions' 4f levels lie too low against anions' states (empty ones by 1.5–2.5 eV in four oxides), widening Ce³⁺'s gaps. Our DFT code or VASP gives the states and their weights on the 4f shell, and our own scripts steer the shell to its valence and read the levels from those weights.", "caveats": ["This method tends to put a trivalent ion's 4f levels too low against an anion's states. At U = 5 eV, measured gaps put that error at 1.5 to 2.5 eV for the empty levels of four oxides. Filled levels seem at least as far off, and the error may be different beside other anions. The filled level here may really lie above the anion's states.", "The U of 5 eV was chosen here among published values, partly by the measured gaps of the lanthanides' sesquioxides, which may have included this crystal.", "The starting structure is from Yan et al., Dalton Transactions, 2025, doi:10.1039/d5dt01100k, with one misprinted coordinate corrected.", "Our PAW files hold the 4f electrons of Pr in the core, as those of a trivalent ion, so its 4f moments and levels are left out unless a method treats that shell by name."]}, "notes": ["Which orbitals are filled was chosen by a search in PBEsol+U, which doesn't prove that no filling is lower."], "values": {"band_gap_with_the_4f_electrons_by_r²SCAN+U_in_eV": 3.72, "position_of_the_highest_filled_4f_level_by_r²SCAN+U_in_eV": -1.9, "position_of_the_lowest_empty_4f_level_by_r²SCAN+U_in_eV": 4.1, "whether_the_4f_shell_keeps_its_valence_in_r²SCAN+U": true}, "structure": {"cell": {"a": 10.102, "c": 7.416}, "sites": [["Pr", "6h", 0.0299, 0.3851, 0.25], ["Ga", "6g", 0.8103, 0, 0], ["Ge", "4f", "1/3", "2/3", 0.008], ["O", "2c", "1/3", "2/3", 0.25], ["O", "6g", 0.177, 0, 0], ["O", "12i", 0.1599, 0.5043, 0.536], ["S", "6h", 0.0183, 0.6925, 0.25]], "relaxed_in": "r²SCAN", "starting_structure": "a measured one, from a paper's table"}, "notes_on_the_results": {"notes": ["4f levels: our DFT code calculated the crystal again in r²SCAN+U, with U − J = 5 eV on Pr's 4f electrons, which are in the valence, without spin–orbit coupling and without moving an atom. It started Pr as Pr³⁺, 4f², with all 4f spins parallel.", "The shell keeps that count. Its empty orbitals take 0.17 electrons more, by mixing with the neighbours' states.", "The highest filled 4f level is centred 1.9 eV below the top of the filled states that are less than half 4f, and the lowest empty one 4.1 eV above that top. This method tends to put a trivalent ion's 4f levels too low against an anion's states. At U = 5 eV, measured gaps put that error at 1.5 to 2.5 eV for the empty levels of four oxides. Filled levels seem at least as far off, and the error may be different beside other anions. The filled level here may really lie above the anion's states.", "Band gap with the 4f electrons: 3.72 eV, from states that are 1% 4f to states that are 1% 4f.", "The spin moment on Pr is 1.91 μB, and the net spin moment 6.00 μB per formula unit. By Hund's rules the free ion has an orbital moment too, which is left out here, and which opposes the spin, for J = 4 and gJ = 3.20 μB."]}, "run_times": {"this_calculation": ["Our DFT code, r²SCAN+U ground state and band edges, after a search of 4f occupations in PBEsol+U (42 atoms, 12 k-points, spin-polarised): 8.3 min on 32 vCPUs (Intel Xeon)."]}}